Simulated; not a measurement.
{"formula": "Rb2AuTaTe4", "space_group": "Fddd", "property": "orbital make-up of the electronic states", "method": {"name": "r²SCAN+rVV10, with Löwdin's projections of the states", "program": "our DFT code", "known_error": "In our tests on 61 crystals, our DFT code and VASP agreed within 0.05 eV on a centre and 1 point on a share nine times in ten, but another choice of orbitals often changes a share by 10 to 60% of itself, and typically moves a centre by 0.1 eV, or by 0.3 for an early metal's d and 0.7 for a metal's p."}, "notes": ["Our DFT code projects the states on free atoms' orbitals, made orthogonal by Löwdin's method, and our own script averages over energy, so counts and shares are approximate.", "A shell's centre is the mean energy of the middle 80% of its filled states, over all its element's atoms, and its marks are the means around their 10% and 90% points. Its count includes its share of the bonds, so a formally empty shell has one too.", "Energies are from the valence-band top, and states are counted down to −12 eV, or −17 for Rb 4p, Ta 5d, Te 5s and Te 5p. A shell may have gaps between its marks, so its centre is a mean and needn't be a level. Weight in a distant band can pull a mark far out, and the centre too.", "The shares of the highest filled and the lowest empty state are means over any states that are degenerate with them. Those within 0.3 eV can differ, since a flatter band nearby can outweigh that state.", "The rest of the states lies in shells that aren't named, such as most elements' outer s, or in no orbital, as between the atoms. Most metals' empty p shells aren't projected on, so their neighbours' counts and shares take in part of that weight.", "The remaining notes are on the crystal's structure and ground state.", "Without spin–orbit coupling, a narrow gap in r²SCAN+rVV10 of a compound of Sb, Te, Hg or Tl can be too wide as well as too narrow."], "structure": {"origin_choice": 2, "cell": {"a": 6.14, "b": 14.742, "c": 26.264}, "sites": [["Rb", "16g", 0.125, 0.125, 0.3078], ["Au", "8a", 0.125, 0.125, 0.125], ["Ta", "8b", 0.125, 0.125, 0.625], ["Te", "32h", 0.1103, 0.2703, 0.8151]], "relaxed_in": "r²SCAN+rVV10", "starting_structure": "a calculated one from the Alexandria database"}, "values": {"filled_shells": {"Rb 4p": {"electrons_per_atom": 6.0, "centre_eV": -11.8, "lower_mark_eV": -12.0, "upper_mark_eV": -11.4}, "Au 5d": {"electrons_per_atom": 9.7, "centre_eV": -4.43, "lower_mark_eV": -5.2, "upper_mark_eV": -2.0}, "Ta 5d": {"electrons_per_atom": 3.9, "centre_eV": -2.69, "lower_mark_eV": null, "upper_mark_eV": -1.4}, "Te 5s": {"electrons_per_atom": 1.8, "centre_eV": -11.13, "lower_mark_eV": -11.9, "upper_mark_eV": -8.3}, "Te 5p": {"electrons_per_atom": 4.6, "centre_eV": -2.51, "lower_mark_eV": -4.8, "upper_mark_eV": -0.8}}, "shares_within_0.3_eV_of_the_valence_band_top_percent": {"Te 5p": 80, "Au 5d": 9, "Ta 5d": 6, "Te 5s": 1, "the rest": 4}, "shares_within_0.3_eV_of_the_conduction_band_bottom_percent": {"Ta 5d": 62, "Te 5p": 24, "Te 5s": 1, "Au 5d": 1, "the rest": 12}, "shares_of_the_highest_filled_state_percent": {"Te 5p": 81, "Au 5d": 9, "Ta 5d": 7, "Te 5s": 1, "the rest": 3}, "shares_of_the_lowest_empty_state_percent": {"Ta 5d": 67, "Te 5p": 16, "Te 5s": 2, "Au 5d": 1, "the rest": 15}}, "ground_state": {"method": "r²SCAN+rVV10", "program": "our DFT code", "energy_above_hull_meV_per_atom": 4, "magnetic_order": "none"}, "notes_on_the_results": {"notes": ["Part of Ta 5d lies far down, among the s bands, which pull its lower mark down to −7.0 eV, so that isn't given as a value.", "The highest energy at which Rb 4p holds most of the states is −11.47 eV, with no empty range between that and the next filled states.", "These states are calculated without spin–orbit coupling, which would split Au 5d, Rb 4p, Ta 5d and Te 5p."]}, "run_times": {"this_property": ["Our DFT code, r²SCAN+rVV10 single point with density of states (16 atoms, 5×5×5 k-mesh, 10×10×10 k-mesh for the density of states): 2.2 min on 16 vCPUs (Intel Xeon)."]}}